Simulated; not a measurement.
{"series": "Capture at the (-2/-3) level of Sn on a cation's site, in several hosts", "what_changes": "the host", "about": "These values are gathered from the members' own records, and the series may have further members that aren't given here. A pair of members is compared in the methods that have both. The methods disagree on it if two put it in opposite orders, each by more than any stated margin, and it's otherwise too close to tell if one is within that margin. Signs are counted likewise. A percentage is null where the mean size is within the margin. Agreement between methods doesn't show that they're right.", "quantities": [{"quantity": "the level above the valence band, in eV", "methods_and_checks": ["DFT, in supercells of 120 to 224 sites, with the screened hybrid HSE06, r²SCAN with 1/ε∞ of exact exchange (DD-r²SCAN), the middle-range hybrid HISS and plain r²SCAN. Each has its own band edges and its own curves, along the line between the two charges' minima. A small v is a vacancy. HSE06's levels passed their lab check, missing 55 measured ones, mostly in Si, Ge and GaN, by 0.13 eV on average (10% of the gap), while HISS's and r²SCAN's failed it. HSE06's differences within a host missed by 0.14 eV, nearly their own mean size, its only three in oxides were about 0.4 eV too shallow, and no gate oxide or silicon nitride was checked."], "members": [{"member": "Sn_La in hexagonal La₂O₃", "note": "-2 is never the stable charge. Its own record has further notes. The search for starts, in HSE06 or r²SCAN, met a state well under its own lowest Sn_La(-3), at this charge or another, in which the host had rearranged further or another defect had formed. That state wasn't taken as a start.", "HSE06": 4.21, "DD-r²SCAN": 4.76, "HISS": 4.82, "r²SCAN": 3.57}, {"member": "Sn_Y in bixbyite Y₂O₃", "note": "It lies on site 2 of Y's 2 kinds (6 O at a mean 2.28 Å in the crystal). -2 is never the stable charge.", "HSE06": 5.3, "DD-r²SCAN": 6.08, "HISS": 5.97, "r²SCAN": 4.57}], "agreement": {"margin": 0.03, "all methods": {"on_each_member's_sign": {"agree": 2, "disagree": 0}, "on_each_pair's_order": {"agree": 1, "disagree": 0}}, "DD-r²SCAN against HSE06": {"on_each_member's_sign": {"agree": 2, "disagree": 0}, "on_each_pair's_order": {"agree": 1, "disagree": 0}, "mean_difference": 0.665, "mean_absolute_difference_as_percent_of_the_mean_size": 14.0, "mean_absolute_difference_in_changes_between_members_as_percent_of_their_mean_size": 21.1}, "HISS against HSE06": {"on_each_member's_sign": {"agree": 2, "disagree": 0}, "on_each_pair's_order": {"agree": 1, "disagree": 0}, "mean_difference": 0.64, "mean_absolute_difference_as_percent_of_the_mean_size": 13.5, "mean_absolute_difference_in_changes_between_members_as_percent_of_their_mean_size": 5.5}, "r²SCAN against HSE06": {"on_each_member's_sign": {"agree": 2, "disagree": 0}, "on_each_pair's_order": {"agree": 1, "disagree": 0}, "mean_difference": -0.685, "mean_absolute_difference_as_percent_of_the_mean_size": 14.4, "mean_absolute_difference_in_changes_between_members_as_percent_of_their_mean_size": 8.3}}}, {"quantity": "the mean of the two charges' relaxation energies, in eV", "methods_and_checks": ["DFT, in supercells of 120 to 224 sites, with the screened hybrid HSE06, r²SCAN with 1/ε∞ of exact exchange (DD-r²SCAN), the middle-range hybrid HISS and plain r²SCAN. Each has its own band edges and its own curves, along the line between the two charges' minima. A small v is a vacancy. These missed their lab check: 20 in HSE06, mostly in GaN, were too large by 0.17 eV on average (53% of their mean), as an offset and not a factor, though changes within a host were good to 28%."], "members": [{"member": "Sn_La in hexagonal La₂O₃", "note": "-2 is never the stable charge. Its own record has further notes.", "HSE06": 0.96, "DD-r²SCAN": 0.98, "HISS": 1.01, "r²SCAN": 0.88}, {"member": "Sn_Y in bixbyite Y₂O₃", "note": "It lies on site 2 of Y's 2 kinds (6 O at a mean 2.28 Å in the crystal). -2 is never the stable charge.", "HSE06": 0.89, "DD-r²SCAN": 0.91, "HISS": 0.93, "r²SCAN": 0.84}], "agreement": {"margin": 0.03, "all methods": {"on_each_member's_sign": {"agree": 2, "disagree": 0}, "on_each_pair's_order": {"agree": 1, "disagree": 0}}, "DD-r²SCAN against HSE06": {"on_each_member's_sign": {"agree": 2, "disagree": 0}, "on_each_pair's_order": {"agree": 1, "disagree": 0}, "mean_difference": 0.02, "mean_absolute_difference_as_percent_of_the_mean_size": 2.2, "mean_absolute_difference_in_changes_between_members_as_percent_of_their_mean_size": 0.0}, "HISS against HSE06": {"on_each_member's_sign": {"agree": 2, "disagree": 0}, "on_each_pair's_order": {"agree": 1, "disagree": 0}, "mean_difference": 0.045, "mean_absolute_difference_as_percent_of_the_mean_size": 4.9, "mean_absolute_difference_in_changes_between_members_as_percent_of_their_mean_size": 14.3}, "r²SCAN against HSE06": {"on_each_member's_sign": {"agree": 2, "disagree": 0}, "on_each_pair's_order": {"agree": 1, "disagree": 0}, "mean_difference": -0.065, "mean_absolute_difference_as_percent_of_the_mean_size": 7.0, "mean_absolute_difference_in_changes_between_members_as_percent_of_their_mean_size": 42.9}}}, {"quantity": "the classical barrier to capturing an electron, in eV, where the level is in the gap and the curves give one under 2.5", "methods_and_checks": ["DFT, in supercells of 120 to 224 sites, with the screened hybrid HSE06, r²SCAN with 1/ε∞ of exact exchange (DD-r²SCAN), the middle-range hybrid HISS and plain r²SCAN. Each has its own band edges and its own curves, along the line between the two charges' minima. A small v is a vacancy. These missed their lab check: half of 16 in HSE06 were 0.12 to 2.3 eV where the measured activation energy is under 0.09, so a high one doesn't show that the real capture is slow."], "members": [{"member": "Sn_La in hexagonal La₂O₃", "note": "-2 is never the stable charge. Its own record has further notes.", "HSE06": 0.0, "DD-r²SCAN": 0.02, "HISS": 0.0, "r²SCAN": 0.02}, {"member": "Sn_Y in bixbyite Y₂O₃", "note": "It lies on site 2 of Y's 2 kinds (6 O at a mean 2.28 Å in the crystal). -2 is never the stable charge.", "HSE06": 0.08, "DD-r²SCAN": 0.01, "HISS": 0.06}]}]}